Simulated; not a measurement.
{"formula": "Na2O2", "space_group": "P-62m", "property": "relaxed structure and ground state", "method": {"name": "r²SCAN", "program": "ABINIT 10.8.3", "in_general": "The crystal is relaxed with density functional theory in ABINIT, a plane-wave PAW code, using r²SCAN, a meta-GGA functional, with spin. DFT starts from a learned potential's guess (PET-MAD or PET-OMat) where that lies near the starting structure, and from the starting structure too where the guess goes far. A few collinear magnetic orders are tried wherever a moment survives, and the relaxation keeps the starting symmetry unless such an order lowers it. All this is at 0 K, for perfectly ordered crystals, without zero-point energy, spin–orbit coupling, a Hubbard U or long-range dispersion forces. ABINIT's PAW files are the JTH set, which was made with PBE.", "caveats": ["With this program's PAW files, the formation energies of some oxides, nitrides and fluorides lay 0.04 to 0.07 eV per atom from another program's in tests."]}, "notes": ["Its formula, as written here, counts as 2 formula units."], "values": {"volume_Å3_per_atom": 12.26, "density_g_per_cm3": 2.64, "formation_energy_eV_per_atom": -1.185, "band_gap_eV": 2.48, "least_direct_gap_eV": 2.92, "magnetic_order": "none"}, "structure": {"cell": {"a": 6.181, "c": 4.446}, "sites": [["Na", "3f", 0.2997, 0, 0], ["Na", "3g", 0.6343, 0, 0.5], ["O", "2e", 0, 0, 0.3294], ["O", "4h", "1/3", "2/3", 0.1726]], "relaxed_in": "r²SCAN", "starting_structure": "a measured one from the Crystallography Open Database", "before_relaxation": {"space_group": "P-62m", "cell": {"a": 6.22, "c": 4.47}, "sites": [["Na", "3f", 0.276, 0, 0], ["Na", "3g", 0.634, 0, 0.5], ["O", "2e", 0, 0, 0.333], ["O", "4h", "1/3", "2/3", 0.167]]}}, "measured": ["Measured at an unlisted temperature: a = 6.220 Å and c = 4.470 Å (Tallman et al., Journal of the American Chemical Society 79, 2979, 1957; COD 4124685). The relaxed volume is 1.8% smaller. In the measured cell, the relaxed fractional coordinates put every atom within 0.15 Å of its measured place. One O atom's nearest O in the measured crystal lies at 1.49 Å, and in the relaxed one those two lie 1.53 Å apart. Either the calculation or the measurement may be at fault, since published coordinates are often much less sure than the cell."], "notes_on_the_results": {"notes": ["Relaxed Na₂O₂ (its formula unit is taken as NaO): space group P-62m, 12 atoms in the primitive cell, 12.26 Å³ per atom, 2.64 g/cm³", "Neighbours: Na1 has 6 O (4 at 2.30 and 2 at 2.36 Å). Na2 has 6 O (2 at 2.38 and 4 at 2.45 Å). O1 has 1 O at 1.52 Å and 6 Na (3 at 2.36 and 3 at 2.38 Å). O2 has 1 O at 1.53 Å and 6 Na (3 at 2.30 and 3 at 2.45 Å). The shortest Na–Na distance is 3.04 Å.", "DFT ends in this structure both from the starting structure and from a learned potential's guess.", "Formation energy: −1.185 eV per atom, from bcc Na (space group Im-3m) and O₂ molecules.", "Magnetism: no moments survive from a start with parallel spins.", "Band gap (r²SCAN): 2.48 eV, indirect, from Γ to A. The least direct gap is 2.92 eV, at A."]}, "run_times": {"this_calculation": ["ABINIT, r²SCAN single point, 3 runs (12 atoms): from 71 s (36 k-points, spin-polarised, light settings) to 76 s (175 k-points) on 16 vCPUs (AMD EPYC), summing to 3.6 min.", "The learned potential PET-OMat, finite-difference Hessian to precondition DFT's relaxation, 2 runs (12 atoms): 10 to 14 s each on 4 vCPUs (Intel Xeon).", "ABINIT, r²SCAN relaxation, 2 runs (12 atoms, 36 k-points): 2.3 min (3 steps) and 3.8 min (4 steps) on 16 vCPUs (AMD EPYC).", "ABINIT, r²SCAN single point with band energies (12 atoms, 80 k-points, bands at 89 k-points): 1.8 min on 16 vCPUs (AMD EPYC).", "Together these used 3.1 vCPU-hours."]}}